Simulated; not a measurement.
{"formula": "VMn2Al3", "space_group": "P4mm", "property": "orbital make-up of the electronic states", "method": {"name": "r²SCAN, with Löwdin's projections of the states", "program": "our DFT code", "known_error": "In our tests on 61 crystals, our DFT code and VASP agreed within 0.05 eV on a centre and 1 point on a share nine times in ten, but another choice of orbitals often changes a share by 10 to 60% of itself, and typically moves a centre by 0.1 eV, or by 0.3 for an early metal's d and 0.7 for a metal's p."}, "notes": ["Our DFT code projects the states on free atoms' orbitals, made orthogonal by Löwdin's method, and our own script averages over energy, so counts and shares are approximate.", "A shell's centre is the mean energy of the middle 80% of its filled states, over all its element's atoms, and its marks are the means around their 10% and 90% points. Its count includes its share of the bonds, so a formally empty shell has one too.", "Energies are from the Fermi level, and states are counted down to −12 eV, or −17 for V 3d and Al 3p. A shell may have gaps between its marks, so its centre is a mean and needn't be a level. Weight in a distant band can pull a mark far out, and the centre too.", "Densities of states are of both spins, and are converged to about 5%, except beside narrow peaks and in dips. Those at the Fermi level are averaged over about 0.1 eV, so beside a steep edge they take in its tail.", "The rest of the states lies in shells that aren't named, such as most elements' outer s, or in no orbital, as between the atoms. Most metals' empty p shells aren't projected on, so their neighbours' counts and shares take in part of that weight.", "The remaining notes are on the crystal's structure and ground state.", "r²SCAN can give a metal moments that are too large, or that the real one lacks, and can choose the wrong order.", "r²SCAN's large moments on Mn made several metals' volumes over 5% too large in our tests."], "values": {"filled_shells": {"V 3d": {"electrons_per_atom": 4.0, "centre_eV": -1.93, "lower_mark_eV": -4.0, "upper_mark_eV": -0.6}, "Mn 3d": {"electrons_per_atom": 5.8, "centre_eV": -2.67, "lower_mark_eV": -4.3, "upper_mark_eV": -0.9}, "Al 3p": {"electrons_per_atom": 2.4, "centre_eV": -3.93, "lower_mark_eV": -7.9, "upper_mark_eV": -1.1}}, "states_at_the_fermi_level_per_eV_per_atom": 0.39, "mean_states_per_eV_per_atom_in_ranges_from_the_fermi_level": {"−1.5 to 0 eV": 0.59, "−0.3 to 0 eV": 0.36, "0 to 0.3 eV": 0.43, "0 to 1.5 eV": 0.65}, "shares_at_the_fermi_level_percent": {"Mn 3d": 41, "Al 3p": 23, "V 3d": 19, "the rest": 16}, "states_at_the_fermi_level_per_eV_per_atom_of_its_element": {"V 3d": 0.45, "Mn 3d": 0.49, "Al 3p": 0.18}}, "structure": {"cell": {"a": 3.121, "c": 8.699}, "sites": [["V", "1a", 0, 0, 0], ["Mn", "1a", 0, 0, 0.3507], ["Mn", "1b", 0.5, 0.5, 0.8542], ["Al", "1a", 0, 0, 0.6884], ["Al", "1b", 0.5, 0.5, 0.178], ["Al", "1b", 0.5, 0.5, 0.5084]], "relaxed_in": "r²SCAN", "starting_structure": "a calculated one from the Open Quantum Materials Database"}, "ground_state": {"method": "r²SCAN", "program": "our DFT code", "energy_above_hull_meV_per_atom": 75, "magnetic_order": "ferrimagnetic"}, "notes_on_the_results": {"notes": ["Within 1.5 eV of the Fermi level the density of states, per eV and atom and averaged over about 0.1 eV, is highest (0.97) at +1.30 eV. Within 1.5 eV of the Fermi level it is lowest (0.30) at −0.30 eV."]}, "run_times": {"this_property": ["Our DFT code, r²SCAN single point with density of states (6 atoms, 484 k-points, 3,528-point k-mesh for the density of states, spin-polarised): 27 s on 16 vCPUs (AMD EPYC)."]}}